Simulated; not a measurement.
{"formula": "CaSc2Ag3", "space_group": "P4/mmm", "property": "Bader charges", "method": {"name": "r²SCAN, with Bader's analysis of the density", "program": "our DFT code", "known_error": "In our tests on over 100 crystals, our DFT code's and VASP's mean charges of an element differed by 0.01 e in the median, and by about 0.3 e at most, in perchlorates, where our DFT code's match a calculation with all the electrons."}, "notes": ["A Bader charge is not an oxidation state: in a salt it's usually smaller, and in an alloy it also counts how the atoms share the space.", "Our own script averages the atoms' charges, and gives any maximum of the density on a bond between two like atoms of a non-metal or metalloid to those atoms.", "Electrons between the atoms, as in an electride, count as an atom's unless the density has a maximum there."], "structure": {"cell": {"a": 3.492, "c": 10.552}, "sites": [["Ca", "1a", 0, 0, 0], ["Sc", "2g", 0, 0, 0.3409], ["Ag", "1d", 0.5, 0.5, 0.5], ["Ag", "2h", 0.5, 0.5, 0.1973]], "relaxed_in": "r²SCAN", "starting_structure": "a calculated one from the Alexandria database"}, "values": {"mean_charges_e": {"Ca": 1.32, "Sc": 1.54, "Ag": -1.47}, "mean_basin_volumes_Å3": {"Ca": 15.0, "Sc": 12.2, "Ag": 29.7}}, "ground_state": {"method": "r²SCAN", "program": "our DFT code", "energy_above_hull_meV_per_atom": 16, "magnetic_order": "none"}, "run_times": {"this_property": ["Our DFT code, r²SCAN single point with Bader charges (6 atoms, 726 k-points): 14 s on 4 vCPUs (AMD EPYC)."]}}